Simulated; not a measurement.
{"formula": "Ba3CoScO6", "space_group": "R-3c", "property": "phonon spectrum", "method": {"name": "harmonic phonons by finite displacements in r²SCAN+U", "program": "The DFT code for the forces and phonopy 4.13 for the interpolation, with our own scripts for the force constants and sums", "known_error": "In our tests of r²SCAN on insulators without moments, the highest optical frequency at Γ, without any longitudinal shift, was typically 1.3% from the measured one (91 crystals) and the entropy at 298 K 1.2% (62), with nine in ten within about 6 and 4%, but one soft polar mode was 30% too low."}, "notes": ["The force constants are from frozen waves at 4 distinct wavevectors, on a superlattice that is at least 13 Å across.", "The LO–TO splitting is from Born charges and ε∞ found by perturbation theory with r²SCAN+U.", "The optical frequencies at Γ are without the shift of the longitudinal modes.", "The sums over the modes are given whether or not the crystal survives to each temperature, and leave out anharmonicity and thermal expansion.", "An instability between the calculated wavevectors could be missed, as could a weak one to a uniform strain.", "The Debye temperature is that of a Debye spectrum with the same mean frequency, and can lie far from the usual one, which rests on the sound waves.", "The dispersion's lines are in the reciprocal axes of the conventional cell, and run from Γ up to the wave that doubles the primitive cell. A point with * is interpolated, which is least sure for the lowest branches, and can make a real mode imaginary. At ζ = 0 the longitudinal modes have their shift for that direction.", "Wavevectors q are in the reciprocal axes of the conventional cell.", "The remaining notes are on the crystal's structure and ground state.", "In a compound of low-spin Fe, Co or Ni without moments, the gap in r²SCAN+U can be too wide as well as too narrow."], "structure": {"cell": {"a": 10.174, "c": 10.949}, "sites": [["Ba", "18e", 0.3665, 0, 0.25], ["Co", "6b", 0, 0, 0], ["Sc", "6a", 0, 0, 0.25], ["O", "36f", 0.0173, 0.159, 0.3858]], "relaxed_in": "r²SCAN+U (U = 2.3 eV on Co)", "starting_structure": "a guess, made by putting other elements into another crystal's structure, and relaxing or resizing it with learned potentials"}, "values": {"has_imaginary_modes": false, "highest_frequency_cm-1": 591, "optical_frequencies_at_gamma_cm-1": [85, 91, 92, 92, 93, 97, 97, 117, 117, 125, 128, 137, 137, 138, 142, 142, 174, 174, 185, 185, 207, 207, 217, 217, 268, 274, 277, 277, 280, 281, 281, 284, 323, 348, 348, 362, 362, 382, 382, 383, 383, 388, 388, 401, 401, 420, 423, 423, 435, 452, 452, 460, 463, 472, 472, 481, 481, 498, 498, 499, 542, 563, 587], "highest_longitudinal_frequency_at_gamma_cm-1": 591, "frequencies_at_zone_boundary_cm-1": {"q = (1/2, 0, 1/2)": [65, 65, 75, 75, 93, 93, 96, 96, 107, 107, 109, 109, 118, 118, 129, 129, 147, 147, 176, 176, 181, 181, 195, 195, 202, 202, 234, 234, 237, 237, 279, 279, 322, 322, 329, 329, 351, 351, 363, 363, 371, 371, 387, 387, 396, 396, 397, 397, 422, 422, 428, 428, 451, 451, 457, 457, 478, 478, 485, 485, 518, 518, 554, 554, 580, 580], "q = (0, 1/2, 1)": [72, 73, 85, 86, 86, 90, 92, 98, 104, 104, 110, 113, 118, 124, 130, 133, 133, 138, 158, 175, 183, 187, 187, 198, 205, 214, 226, 254, 270, 270, 280, 282, 282, 284, 290, 326, 341, 355, 360, 365, 366, 383, 384, 388, 392, 394, 397, 406, 411, 416, 430, 440, 448, 449, 456, 460, 476, 489, 499, 507, 510, 513, 546, 550, 578, 590], "q = (0, 0, 3/2)": [86, 86, 88, 88, 88, 88, 105, 105, 105, 105, 117, 117, 117, 117, 135, 135, 146, 146, 179, 179, 181, 181, 181, 181, 189, 189, 231, 231, 231, 231, 289, 289, 318, 318, 318, 318, 346, 346, 368, 368, 368, 368, 394, 394, 394, 394, 402, 402, 402, 402, 409, 409, 448, 448, 448, 448, 481, 481, 531, 531, 531, 531, 535, 535, 575, 575]}, "dispersion_cm-1": {"(ζ, 0, 0)": {"ζ = 0": [0, 0, 0, 85, 91, 92, 92, 93, 97, 97, 117, 117, 125, 128, 137, 138, 138, 142, 142, 174, 185, 185, 207, 207, 217, 217, 245, 268, 274, 277, 277, 280, 281, 283, 284, 323, 348, 348, 362, 362, 382, 382, 383, 384, 388, 388, 401, 401, 420, 423, 426, 435, 452, 452, 460, 463, 472, 481, 481, 486, 498, 499, 542, 563, 587, 591], "ζ = 3/4*": [67, 76, 77, 79, 84, 92, 96, 101, 106, 110, 114, 119, 120, 125, 127, 129, 136, 139, 148, 179, 180, 182, 186, 202, 203, 218, 223, 258, 265, 271, 280, 282, 283, 283, 290, 327, 342, 348, 362, 364, 371, 374, 388, 391, 392, 392, 404, 407, 410, 417, 424, 441, 444, 452, 455, 457, 474, 488, 495, 507, 513, 522, 546, 559, 567, 589], "ζ = 3/2": [72, 73, 85, 86, 86, 90, 92, 98, 104, 104, 110, 113, 118, 124, 130, 133, 133, 138, 158, 175, 183, 187, 187, 198, 205, 214, 226, 254, 270, 270, 280, 282, 282, 284, 290, 326, 341, 355, 360, 365, 366, 383, 384, 388, 392, 394, 397, 406, 411, 416, 430, 440, 448, 449, 456, 460, 476, 489, 499, 507, 510, 513, 546, 550, 578, 590]}, "(ζ, ζ, 0)": {"ζ = 0": [0, 0, 0, 85, 91, 92, 92, 93, 97, 97, 117, 117, 125, 128, 137, 138, 138, 142, 142, 174, 185, 185, 207, 207, 217, 217, 245, 268, 274, 277, 277, 280, 281, 283, 284, 323, 348, 348, 362, 362, 382, 382, 383, 384, 388, 388, 401, 401, 420, 423, 426, 435, 452, 452, 460, 463, 472, 481, 481, 486, 498, 499, 542, 563, 587, 591], "ζ = 1/3*": [54, 63, 79, 87, 89, 91, 91, 103, 104, 107, 110, 116, 119, 121, 128, 131, 135, 136, 144, 177, 182, 186, 192, 207, 215, 219, 225, 260, 271, 273, 280, 281, 283, 284, 285, 325, 341, 353, 362, 367, 367, 379, 385, 387, 392, 395, 396, 406, 415, 415, 426, 443, 450, 452, 457, 458, 473, 488, 488, 501, 510, 510, 545, 555, 582, 590], "ζ = 1/2": [72, 73, 85, 86, 86, 90, 92, 98, 104, 104, 110, 113, 118, 124, 130, 133, 133, 138, 158, 175, 183, 187, 187, 198, 205, 214, 226, 254, 270, 270, 280, 282, 282, 284, 290, 326, 341, 355, 360, 365, 366, 383, 384, 388, 392, 394, 397, 406, 411, 416, 430, 440, 448, 449, 456, 460, 476, 489, 499, 507, 510, 513, 546, 550, 578, 590]}, "(0, 0, ζ)": {"ζ = 0": [0, 0, 0, 85, 91, 92, 92, 93, 97, 97, 117, 117, 128, 136, 137, 137, 138, 142, 142, 174, 174, 185, 185, 207, 207, 217, 217, 268, 274, 277, 277, 280, 281, 281, 284, 348, 348, 362, 362, 382, 382, 383, 383, 388, 388, 399, 401, 401, 423, 423, 435, 452, 452, 460, 461, 472, 472, 481, 481, 498, 498, 499, 542, 563, 575, 587], "ζ = 3/4*": [60, 60, 81, 81, 81, 96, 96, 102, 108, 108, 109, 115, 117, 131, 131, 132, 143, 143, 166, 179, 179, 183, 183, 187, 203, 227, 227, 227, 247, 247, 273, 290, 300, 300, 326, 340, 343, 343, 361, 361, 370, 370, 389, 389, 394, 394, 403, 403, 415, 424, 424, 441, 441, 460, 462, 462, 478, 478, 479, 503, 526, 539, 541, 541, 574, 587], "ζ = 3/2": [86, 86, 88, 88, 88, 88, 105, 105, 105, 105, 117, 117, 117, 117, 135, 135, 146, 146, 179, 179, 181, 181, 181, 181, 189, 189, 231, 231, 231, 231, 289, 289, 318, 318, 318, 318, 346, 346, 368, 368, 368, 368, 394, 394, 394, 394, 402, 402, 402, 402, 409, 409, 448, 448, 448, 448, 481, 481, 531, 531, 531, 531, 535, 535, 575, 575]}}, "density_of_states": {"bin_width_cm-1": 40, "percent_of_modes": [0, 4, 15, 9, 8, 6, 5, 5, 6, 13, 7, 9, 5, 4, 4]}, "mean_frequency_cm-1": 295, "mean_frequency_by_element_cm-1": {"Ba": 114, "Co": 307, "Sc": 298, "O": 383}, "debye_temperature_of_the_mean_frequency_K": 565, "widest_gap_cm-1": 0, "zero_point_energy_meV_per_atom": 54.8, "vibrational_free_energy_meV_per_atom": {"50 K": 55, "100 K": 52, "200 K": 41, "298 K": 22, "600 K": -77, "1000 K": -265}, "vibrational_entropy_J_per_K_mol_atoms": {"50 K": 1.8, "100 K": 6.3, "200 K": 15.4, "298 K": 23.0, "600 K": 38.7, "1000 K": 51.0}, "isochoric_heat_capacity_J_per_K_mol_atoms": {"50 K": 3.9, "100 K": 9.4, "200 K": 17.1, "298 K": 20.6, "600 K": 23.7, "1000 K": 24.5}, "isochoric_specific_heat_at_298_K_J_per_g_K": 0.37, "mean_on_site_force_constant_N_per_m": {"Ba": 120, "Co": 388, "Sc": 265, "O": 151}, "rms_displacement_along_one_axis_at_298_K_Å": {"Ba": 0.076, "Co": 0.06, "Sc": 0.064, "O": 0.08}, "rms_displacement_along_one_axis_at_0_K_Å": {"Ba": 0.035, "Co": 0.035, "Sc": 0.039, "O": 0.057}, "rms_displacement_by_axis_at_298_K_Å": {"Ba": {"c": 0.077, "perpendicular to c": 0.075}, "Co": {"c": 0.057, "perpendicular to c": 0.061}, "Sc": {"c": 0.063, "perpendicular to c": 0.064}, "O": {"c": 0.076, "perpendicular to c": 0.083}}}, "ground_state": {"method": "r²SCAN+U", "program": "dft", "energy_above_hull_meV_per_atom": 0, "magnetic_order": "none"}, "notes_on_the_results": {"notes": ["The zone's boundary is listed only where a wave doubles the cell. The softest mode there has 81% of its kinetic energy on Ba, and moves the atoms mostly perpendicular to c. Ba moves furthest.", "The spectrum has no gap wider than 6 cm⁻¹."]}, "run_times": {"this_property": ["r²SCAN+U single point (22 atoms, 4×4×4 k-mesh): 27 s on 4 vCPUs (AMD EPYC).", "r²SCAN+U single point, 56 runs: from 13 s (22 atoms, 4×4×4 k-mesh) to 39 s (44 atoms, 32 k-points) on 16 vCPUs (AMD EPYC), summing to 26 min.", "r²SCAN+U DFPT permittivity and Born charges with their ground state (22 atoms, 54 k-points, further k-points of its own for the field's response): 24 s on 16 vCPUs (AMD EPYC).", "phonopy, phonon spectrum and thermal properties from given force constants (22 atoms): 4 s on 4 vCPUs (AMD EPYC).", "phonopy, phonon density of states from given force constants (22 atoms): 2 s on 4 vCPUs (AMD EPYC).", "phonopy, phonon dispersion from given force constants (22 atoms): 2 s on 4 vCPUs (AMD EPYC).", "Together these used 7.0 vCPU-hours."]}}